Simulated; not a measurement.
{"formula": "LaTiSe3", "space_group": "Pnma", "property": "orbital make-up of the electronic states", "method": {"name": "r²SCAN, with Löwdin's projections of the states", "program": "our DFT code", "known_error": "In our tests on 61 crystals, our DFT code and VASP agreed within 0.05 eV on a centre and 1 point on a share nine times in ten, but another choice of orbitals often changes a share by 10 to 60% of itself, and typically moves a centre by 0.1 eV, or by 0.3 for an early metal's d and 0.7 for a metal's p."}, "notes": ["Our DFT code projects the states on free atoms' orbitals, made orthogonal by Löwdin's method, and our own script averages over energy, so counts and shares are approximate.", "A shell's centre is the mean energy of the middle 80% of its filled states, over all its element's atoms, and its marks are the means around their 10% and 90% points. Its count includes its share of the bonds, so a formally empty shell has one too.", "The shares of the highest filled and the lowest empty state are means over any states that are degenerate with them. Those within 0.3 eV can differ, since a flatter band nearby can outweigh that state.", "The rest of the states lies in shells that aren't named, such as most elements' outer s, or in no orbital, as between the atoms. Most metals' empty p shells aren't projected on, so their neighbours' counts and shares take in part of that weight.", "The d shell of La is wide enough to take in part of the neighbours' states, so its weight in the filled states can be too high.", "The f shell of La is empty in the free atom, so its count is mixed in from other states, and its weight in the filled states depends much on the projection.", "r²SCAN puts the empty f levels of La too low, so their share of the lowest empty states can be too high.", "These states are calculated without spin–orbit coupling, which would split Se 4p.", "The remaining notes are on the crystal's structure and ground state.", "r²SCAN can choose the wrong magnetic order, or give one to a crystal that really has none."], "caution": "The crystal's structure or ground state is in some doubt; see the notes after the results.", "values": {"filled_shells": {"La 5d": {"electrons_per_atom": 1.8, "centre_eV": null, "lower_mark_eV": null, "upper_mark_eV": -1.9}, "La 4f": {"electrons_per_atom": 0.2, "centre_eV": -2.26, "lower_mark_eV": -3.9, "upper_mark_eV": -0.8}, "Ti 3d": {"electrons_per_atom": 2.7, "centre_eV": -2.25, "lower_mark_eV": -6.1, "upper_mark_eV": -0.1}, "Se 4p": {"electrons_per_atom": 4.6, "centre_eV": -3.2, "lower_mark_eV": -4.9, "upper_mark_eV": -1.6}}, "shares_within_0.3_eV_of_the_valence_band_top_percent": {"Ti 3d": 84, "Se 4p": 10, "La 5d": 3, "La 4f": 1, "the rest": 2}, "shares_within_0.3_eV_of_the_conduction_band_bottom_percent": {"Ti 3d": 79, "Se 4p": 9, "La 5d": 5, "La 4f": 4, "the rest": 4}, "shares_of_the_highest_filled_state_percent": {"Ti 3d": 78, "Se 4p": 16, "La 5d": 2, "La 4f": 2, "the rest": 2}, "shares_of_the_lowest_empty_state_percent": {"Ti 3d": 79, "Se 4p": 7, "La 4f": 6, "La 5d": 3, "the rest": 4}}, "structure": {"cell": {"a": 8.338, "b": 4.108, "c": 13.762}, "sites": [["La", "4c", 0.0841, 0.25, 0.1687], ["Ti", "4c", 0.3406, 0.25, 0.9495], ["Se", "4c", 0.1959, 0.25, 0.7858], ["Se", "4c", 0.3374, 0.25, 0.5097], ["Se", "4c", 0.4812, 0.25, 0.1116]], "relaxed_in": "r²SCAN", "starting_structure": "a calculated one from the Alexandria database"}, "ground_state": {"method": "r²SCAN", "program": "our DFT code", "energy_above_hull_meV_per_atom": 16, "magnetic_order": "antiferromagnetic"}, "notes_on_the_results": {"notes": ["Part of La 5d lies far down, among the s bands, which pull its lower mark down to −11.9 eV, and can pull its centre too, which comes out at −4.15 eV, so neither is given as a value.", "Energies are from the valence-band top, and states are counted down to −12 eV, or −17 for La 5d, Ti 3d and Se 4p. A shell may have gaps between its marks, so its centre is a mean and needn't be a level. Weight in a distant band can pull a mark far out, and the centre too.", "The remaining notes are on the crystal's structure and ground state.", "Without a U, the gap in r²SCAN of a compound with moments on an open d shell can be several times too narrow."]}, "run_times": {"this_property": ["Our DFT code, r²SCAN single point with density of states (20 atoms, 84 k-points, 392-point k-mesh for the density of states, spin-polarised): 6.2 min on 16 vCPUs (Intel Xeon)."]}}